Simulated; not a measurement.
{"series": "direct exchange between the top two layers, as the dopant changes (crystal: Si; face: (001)-2×1; cover: none; strain: strained by −1.5% in its plane)", "what_changes": "the dopant", "about": "These values are gathered from the members' own records, and the series may have further members that aren't given here. A pair of members is compared in the methods that have both. The methods disagree on it if two put it in opposite orders, each by more than any stated margin, and it's otherwise too close to tell if one is within that margin. Signs are counted likewise. A percentage is null where the mean size is within the margin. Agreement between methods doesn't show that they're right.", "quantities": [{"quantity": "the barrier from the lowest earlier minimum on the surface to the saddle, in eV", "methods_and_checks": ["Plane-wave PAW DFT on slabs in the DFT code, with no zero-point terms. A learned potential proposed the structures, r²SCAN+rVV10 converged them, and any other method is a single point on those. This sort of step hasn't been checked against measurements. Where 17 of our saddles' energies from the gas were set against experiments, mostly for small molecules on silicon and metals, r²SCAN+rVV10 was off by 0.38 eV on average (70% of their mean size), and too low in 16. On the same structures the error was 0.30 eV (55%) in rev-vdW-DF2, 0.28 eV (51%) in RPBE. RPBE has no dispersion term, so can put a state that dispersion binds, as it does a large adsorbed molecule, far too high. The methods' agreement is therefore also counted without it."], "members": [{"member": "Al", "note": "Its own record lists a doubt.", "r²SCAN+rVV10": 1.34, "HSE06-D3(BJ)": 1.44, "rev-vdW-DF2": 1.09, "RPBE": 1.07}, {"member": "As", "note": "The program warned of one of its states in HSE06-D3(BJ).", "r²SCAN+rVV10": 1.07, "HSE06-D3(BJ)": 1.35, "rev-vdW-DF2": 0.89, "RPBE": 0.84}, {"member": "Bi", "r²SCAN+rVV10": 0.57, "HSE06-D3(BJ)": 0.67, "rev-vdW-DF2": 0.46, "RPBE": 0.42}, {"member": "C", "note": "Its own record lists a doubt. In one of its states a bare dimer is flat, and the methods disagree on what that costs.", "r²SCAN+rVV10": 2.19, "HSE06-D3(BJ)": 2.43, "rev-vdW-DF2": 2.18, "RPBE": 2.29}, {"member": "Ga", "note": "Its own record lists a doubt.", "r²SCAN+rVV10": 1.16, "HSE06-D3(BJ)": 1.22, "rev-vdW-DF2": 0.88, "RPBE": 0.81}, {"member": "Ge", "note": "Its own record lists a doubt. In one of its states a bare dimer is flat, and the methods disagree on what that costs.", "r²SCAN+rVV10": 1.55, "HSE06-D3(BJ)": 1.61, "rev-vdW-DF2": 1.24, "RPBE": 1.29}, {"member": "In", "note": "Its own record lists a doubt.", "r²SCAN+rVV10": 0.87, "HSE06-D3(BJ)": 0.95, "rev-vdW-DF2": 0.61, "RPBE": 0.53}, {"member": "P", "note": "Its own record lists a doubt. The program warned of one of its states in HSE06-D3(BJ).", "r²SCAN+rVV10": 1.31, "HSE06-D3(BJ)": 1.45, "rev-vdW-DF2": 1.24, "RPBE": 1.23}, {"member": "Sb", "r²SCAN+rVV10": 0.65, "HSE06-D3(BJ)": 0.87, "rev-vdW-DF2": 0.49, "RPBE": 0.52}, {"member": "Sn", "note": "Its own record lists a doubt. In one of its states a bare dimer is flat, and the methods disagree on what that costs.", "r²SCAN+rVV10": 0.93, "HSE06-D3(BJ)": 1.04, "rev-vdW-DF2": 0.88, "RPBE": 0.95}], "agreement": {"margin": 0.03, "all methods but RPBE": {"on_each_member's_sign": {"agree": 10, "disagree": 0}, "on_each_pair's_order": {"agree": 39, "disagree": 1, "too_close_to_tell": 5}}, "all methods": {"on_each_member's_sign": {"agree": 10, "disagree": 0}, "on_each_pair's_order": {"agree": 38, "disagree": 3, "too_close_to_tell": 4}}, "HSE06-D3(BJ) against r²SCAN+rVV10": {"on_each_member's_sign": {"agree": 10, "disagree": 0}, "on_each_pair's_order": {"agree": 43, "disagree": 1, "too_close_to_tell": 1}, "mean_difference": 0.139, "mean_absolute_difference_as_percent_of_the_mean_size": 11.9, "mean_absolute_difference_in_changes_between_members_as_percent_of_their_mean_size": 16.6}, "rev-vdW-DF2 against r²SCAN+rVV10": {"on_each_member's_sign": {"agree": 10, "disagree": 0}, "on_each_pair's_order": {"agree": 39, "disagree": 0, "too_close_to_tell": 6}, "mean_difference": -0.168, "mean_absolute_difference_as_percent_of_the_mean_size": 14.4, "mean_absolute_difference_in_changes_between_members_as_percent_of_their_mean_size": 23.3}, "RPBE against r²SCAN+rVV10": {"on_each_member's_sign": {"agree": 10, "disagree": 0}, "on_each_pair's_order": {"agree": 40, "disagree": 2, "too_close_to_tell": 3}, "mean_difference": -0.169, "mean_absolute_difference_as_percent_of_the_mean_size": 16.6, "mean_absolute_difference_in_changes_between_members_as_percent_of_their_mean_size": 32.7}}}, {"quantity": "the largest rise on the whole way from the reactants to the products, any desorption included, in eV", "methods_and_checks": ["Plane-wave PAW DFT on slabs in the DFT code, with no zero-point terms. A learned potential proposed the structures, r²SCAN+rVV10 converged them, and any other method is a single point on those. This sort of step hasn't been checked against measurements. Where 17 of our saddles' energies from the gas were set against experiments, mostly for small molecules on silicon and metals, r²SCAN+rVV10 was off by 0.38 eV on average (70% of their mean size), and too low in 16. On the same structures the error was 0.30 eV (55%) in rev-vdW-DF2, 0.28 eV (51%) in RPBE. RPBE has no dispersion term, so can put a state that dispersion binds, as it does a large adsorbed molecule, far too high. The methods' agreement is therefore also counted without it."], "members": [{"member": "Al", "note": "Its own record lists a doubt.", "r²SCAN+rVV10": 1.34, "HSE06-D3(BJ)": 1.44, "rev-vdW-DF2": 1.09, "RPBE": 1.07}, {"member": "As", "note": "The program warned of one of its states in HSE06-D3(BJ).", "r²SCAN+rVV10": 1.07, "HSE06-D3(BJ)": 1.35, "rev-vdW-DF2": 0.89, "RPBE": 0.84}, {"member": "Bi", "r²SCAN+rVV10": 0.57, "HSE06-D3(BJ)": 0.67, "rev-vdW-DF2": 0.46, "RPBE": 0.42}, {"member": "C", "note": "Its own record lists a doubt. In one of its states a bare dimer is flat, and the methods disagree on what that costs.", "r²SCAN+rVV10": 2.19, "HSE06-D3(BJ)": 2.43, "rev-vdW-DF2": 2.18, "RPBE": 2.29}, {"member": "Ga", "note": "Its own record lists a doubt.", "r²SCAN+rVV10": 1.16, "HSE06-D3(BJ)": 1.22, "rev-vdW-DF2": 0.88, "RPBE": 0.81}, {"member": "Ge", "note": "Its own record lists a doubt. In one of its states a bare dimer is flat, and the methods disagree on what that costs.", "r²SCAN+rVV10": 1.55, "HSE06-D3(BJ)": 1.61, "rev-vdW-DF2": 1.24, "RPBE": 1.29}, {"member": "In", "note": "Its own record lists a doubt.", "r²SCAN+rVV10": 0.87, "HSE06-D3(BJ)": 0.95, "rev-vdW-DF2": 0.61, "RPBE": 0.53}, {"member": "P", "note": "Its own record lists a doubt. The program warned of one of its states in HSE06-D3(BJ).", "r²SCAN+rVV10": 1.31, "HSE06-D3(BJ)": 1.45, "rev-vdW-DF2": 1.24, "RPBE": 1.23}, {"member": "Sb", "r²SCAN+rVV10": 0.65, "HSE06-D3(BJ)": 0.87, "rev-vdW-DF2": 0.49, "RPBE": 0.52}, {"member": "Sn", "note": "Its own record lists a doubt. In one of its states a bare dimer is flat, and the methods disagree on what that costs.", "r²SCAN+rVV10": 0.93, "HSE06-D3(BJ)": 1.04, "rev-vdW-DF2": 0.88, "RPBE": 0.95}], "agreement": {"margin": 0.03, "all methods but RPBE": {"on_each_member's_sign": {"agree": 10, "disagree": 0}, "on_each_pair's_order": {"agree": 39, "disagree": 1, "too_close_to_tell": 5}}, "all methods": {"on_each_member's_sign": {"agree": 10, "disagree": 0}, "on_each_pair's_order": {"agree": 38, "disagree": 3, "too_close_to_tell": 4}}, "HSE06-D3(BJ) against r²SCAN+rVV10": {"on_each_member's_sign": {"agree": 10, "disagree": 0}, "on_each_pair's_order": {"agree": 43, "disagree": 1, "too_close_to_tell": 1}, "mean_difference": 0.139, "mean_absolute_difference_as_percent_of_the_mean_size": 11.9, "mean_absolute_difference_in_changes_between_members_as_percent_of_their_mean_size": 16.6}, "rev-vdW-DF2 against r²SCAN+rVV10": {"on_each_member's_sign": {"agree": 10, "disagree": 0}, "on_each_pair's_order": {"agree": 39, "disagree": 0, "too_close_to_tell": 6}, "mean_difference": -0.168, "mean_absolute_difference_as_percent_of_the_mean_size": 14.4, "mean_absolute_difference_in_changes_between_members_as_percent_of_their_mean_size": 23.3}, "RPBE against r²SCAN+rVV10": {"on_each_member's_sign": {"agree": 10, "disagree": 0}, "on_each_pair's_order": {"agree": 40, "disagree": 2, "too_close_to_tell": 3}, "mean_difference": -0.169, "mean_absolute_difference_as_percent_of_the_mean_size": 16.6, "mean_absolute_difference_in_changes_between_members_as_percent_of_their_mean_size": 32.7}}}, {"quantity": "the reaction energy, in eV", "methods_and_checks": ["Plane-wave PAW DFT on slabs in the DFT code, with no zero-point terms. A learned potential proposed the structures, r²SCAN+rVV10 converged them, and any other method is a single point on those. This sort of step hasn't been checked against measurements. Where 17 of our saddles' energies from the gas were set against experiments, mostly for small molecules on silicon and metals, r²SCAN+rVV10 was off by 0.38 eV on average (70% of their mean size), and too low in 16. On the same structures the error was 0.30 eV (55%) in rev-vdW-DF2, 0.28 eV (51%) in RPBE. RPBE has no dispersion term, so can put a state that dispersion binds, as it does a large adsorbed molecule, far too high. The methods' agreement is therefore also counted without it."], "members": [{"member": "Al", "note": "Its own record lists a doubt.", "r²SCAN+rVV10": -0.57, "HSE06-D3(BJ)": -0.6, "rev-vdW-DF2": -0.5, "RPBE": -0.48}, {"member": "As", "r²SCAN+rVV10": -1.05, "HSE06-D3(BJ)": -0.98, "rev-vdW-DF2": -0.92, "RPBE": -0.95}, {"member": "Bi", "r²SCAN+rVV10": -1.7, "HSE06-D3(BJ)": -1.61, "rev-vdW-DF2": -1.56, "RPBE": -1.6}, {"member": "C", "note": "Its own record lists a doubt. In one of its states a bare dimer is flat, and the methods disagree on what that costs.", "r²SCAN+rVV10": -0.48, "HSE06-D3(BJ)": -0.48, "rev-vdW-DF2": -0.34, "RPBE": -0.35}, {"member": "Ga", "note": "Its own record lists a doubt.", "r²SCAN+rVV10": -0.67, "HSE06-D3(BJ)": -0.68, "rev-vdW-DF2": -0.61, "RPBE": -0.65}, {"member": "Ge", "note": "Its own record lists a doubt. In one of its states a bare dimer is flat, and the methods disagree on what that costs.", "r²SCAN+rVV10": -0.35, "HSE06-D3(BJ)": -0.34, "rev-vdW-DF2": -0.39, "RPBE": -0.42}, {"member": "In", "note": "Its own record lists a doubt. The program warned of one of its states in HSE06-D3(BJ).", "r²SCAN+rVV10": -0.7, "HSE06-D3(BJ)": -0.69, "rev-vdW-DF2": -0.78, "RPBE": -0.83}, {"member": "P", "note": "Its own record lists a doubt. The program warned of one of its states in HSE06-D3(BJ).", "r²SCAN+rVV10": -0.8, "HSE06-D3(BJ)": -0.77, "rev-vdW-DF2": -0.62, "RPBE": -0.67}, {"member": "Sb", "r²SCAN+rVV10": -1.31, "HSE06-D3(BJ)": -1.2, "rev-vdW-DF2": -1.21, "RPBE": -1.23}, {"member": "Sn", "note": "Its own record lists a doubt. In one of its states a bare dimer is flat, and the methods disagree on what that costs.", "r²SCAN+rVV10": -0.77, "HSE06-D3(BJ)": -0.75, "rev-vdW-DF2": -0.81, "RPBE": -0.84}], "agreement": {"margin": 0.03, "all methods but RPBE": {"on_each_member's_sign": {"agree": 10, "disagree": 0}, "on_each_pair's_order": {"agree": 39, "disagree": 2, "too_close_to_tell": 4}}, "all methods": {"on_each_member's_sign": {"agree": 10, "disagree": 0}, "on_each_pair's_order": {"agree": 39, "disagree": 2, "too_close_to_tell": 4}}, "HSE06-D3(BJ) against r²SCAN+rVV10": {"on_each_member's_sign": {"agree": 10, "disagree": 0}, "on_each_pair's_order": {"agree": 43, "disagree": 0, "too_close_to_tell": 2}, "mean_difference": 0.03, "mean_absolute_difference_as_percent_of_the_mean_size": 4.5, "mean_absolute_difference_in_changes_between_members_as_percent_of_their_mean_size": 11.4}, "rev-vdW-DF2 against r²SCAN+rVV10": {"on_each_member's_sign": {"agree": 10, "disagree": 0}, "on_each_pair's_order": {"agree": 39, "disagree": 2, "too_close_to_tell": 4}, "mean_difference": 0.066, "mean_absolute_difference_as_percent_of_the_mean_size": 11.7, "mean_absolute_difference_in_changes_between_members_as_percent_of_their_mean_size": 22.8}, "RPBE against r²SCAN+rVV10": {"on_each_member's_sign": {"agree": 10, "disagree": 0}, "on_each_pair's_order": {"agree": 39, "disagree": 2, "too_close_to_tell": 4}, "mean_difference": 0.038, "mean_absolute_difference_as_percent_of_the_mean_size": 11.0, "mean_absolute_difference_in_changes_between_members_as_percent_of_their_mean_size": 23.2}}}]}